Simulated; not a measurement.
{"formula": "Rb3TcCl7", "space_group": "Cm", "property": "relaxed structure and formation energy", "method": {"name": "r²SCAN+rVV10", "program": "dft"}, "notes": ["The hull is built from a list of measured and predicted phases of these elements, in the same method. Most of those were relaxed by a learned potential and then loosely by DFT, which in a few left the potential's cell as it was.", "In our tests the cohesive energies of 22 transition metals missed by 0.4 eV per atom on average, and a compound carries its elements' errors in proportion.", "The density takes Tc's mass number as 98.", "A label such as Rb1 counts that element's sites, in the structure's order.", "The formation energy is relative to bcc Rb, hcp Tc and Cl₂ molecules.", "Our list of phases has no other structure of this formula, so none was compared.", "Technetium has no stable isotope, so this crystal is radioactive.", "Its gap is called direct or indirect in the zone of the magnetic cell, which is twice as large as the crystal's primitive cell and folds its bands.", "Without a U, the gap in r²SCAN+rVV10 of a compound with moments on an open d shell can be several times too narrow.", "r²SCAN+rVV10 can choose the wrong magnetic order, or give one to a crystal that really has none."], "values": {"formation_energy_eV_per_atom": -1.758, "energy_above_hull_meV_per_atom": 90, "cohesive_energy_eV_per_atom": 3.42, "band_gap_eV": 2.1, "gap_is_direct": false, "least_direct_gap_eV": 2.12, "density_g_per_cm3": 2.98, "volume_Å3_per_atom": 30.55, "magnetic_order": "antiferromagnetic", "kind_of_order_is_decided_in_this_method": true, "net_moment_μB_per_formula_unit": 0.0, "dimensions_of_bonding": 3, "is_polar": true, "nearest_neighbours_Å": {"Tc–Cl": 2.35, "Rb–Cl": 3.2}, "neighbours": {"Rb1": "9 Cl at 3.20 to 3.57 Å [2 more Cl at 4.15 Å]", "Rb2": "7 Cl (6 at 3.21 to 3.40 and 1 at 3.98 Å) [1 more Cl at 4.38 Å]", "Tc": "6 Cl (3 at 2.35, 2 at 2.36 and 1 at 2.42 Å) [TcCl₆ octahedron]", "Cl1, Cl2 and Cl5": "1 Tc at 2.35 to 2.42 Å and 3 Rb at 3.25 to 3.55 Å", "Cl3": "5 Rb (1 at 3.20, 2 at 3.21 and 2 at 3.40 Å)", "Cl4": "1 Tc at 2.35 Å and 3 Rb (1 at 3.25, 1 at 3.57 and 1 at 3.98 Å)"}, "lowest_mixture_of_other_formulas": [{"formula": "Rb2TcCl6", "space_group": "Fm-3m", "share_of_atoms": 0.818, "formation_energy_eV_per_atom": -1.752, "structure_is_from": "the Materials Project"}, {"formula": "RbCl", "space_group": "Pm-3m", "share_of_atoms": 0.182, "formation_energy_eV_per_atom": -2.282, "structure_is_from": "the Materials Project"}], "energy_above_that_mixture_meV_per_atom": 90}, "structure": {"cell": {"a": 8.866, "b": 9.497, "c": 8.374, "beta": 107.62}, "sites": [["Rb", "2a", 0, 0, 0], ["Rb", "4b", 0.0748, 0.266, 0.5376], ["Tc", "2a", 0.4901, 0, 0.0506], ["Cl", "2a", 0.3648, 0, 0.2698], ["Cl", "2a", 0.611, 0, 0.8365], ["Cl", "2a", 0.877, 0, 0.5996], ["Cl", "4b", 0.1649, 0.3233, 0.1942], ["Cl", "4b", 0.314, 0.174, 0.9005]], "relaxed_in": "r²SCAN+rVV10", "before_relaxation": {"source": "a calculated one from the Alexandria database", "space_group": "Cm", "cell": {"a": 9.394, "b": 9.669, "c": 8.546, "beta": 106.36}, "sites": [["Rb", "2a", 0, 0, 0], ["Rb", "4b", 0.0869, 0.2699, 0.5558], ["Tc", "2a", 0.4825, 0, 0.0605], ["Cl", "2a", 0.3622, 0, 0.2767], ["Cl", "2a", 0.6057, 0, 0.8517], ["Cl", "2a", 0.8907, 0, 0.605], ["Cl", "4b", 0.1444, 0.3244, 0.1988], ["Cl", "4b", 0.3168, 0.1718, 0.9139]]}}, "notes_on_the_results": {"notes": ["DFT reaches this structure both by itself and after a learned potential has taken the relaxation's first steps. No distortion of lower symmetry was looked for, except any that an order of spins or orbitals brings, so the crystal may be unstable against one.", "The RbCl in the mixture lies 5 meV per atom below its usual form, which is in space group Fm-3m (COD 9009736)."], "on_the_method": {"known_error": "On compounds with a large volume per atom in our tests, it missed measured formation enthalpies by 0.06 eV per atom and volumes by 1.7% on average. Its competing phases and elements may have used any of our builds. Put on one zero, their energies agreed within 0.13 meV per atom in nine of ten, but about one magnetic run in fifty ended in another state."}}, "run_times": {"relaxation_and_ground_state": ["The learned potential PET-MAD, first guess at the structure, which DFT may not use (11 atoms): 11 s on 4 vCPUs (Intel Xeon).", "r²SCAN+rVV10 single point, 6 runs (11 atoms): from 11 s (32 k-points, light settings) to 23 s (42 k-points, spin-polarised, light settings) on 4 vCPUs (Intel Xeon), summing to 1.7 min.", "r²SCAN+rVV10 single point, 10 runs (spin-polarised): from 9 s (22 atoms, 18 k-points, light settings) to 76 s (22 atoms, 72 k-points) on 16 vCPUs (Intel Xeon), summing to 3.6 min.", "r²SCAN+rVV10 relaxation, 3 runs (11 atoms, spin-polarised): from 7 s (18 k-points, 2 steps) to 26 s (32 k-points, 6 steps) on 16 vCPUs (Intel Xeon), summing to 45 s.", "r²SCAN+rVV10 single point with band energies, 3 runs (22 atoms, 72 k-points, spin-polarised): from 34 s (bands at 15 k-points) to 1.7 min (bands at 50 k-points) on 16 vCPUs (Intel Xeon), summing to 3.6 min.", "Together these used 2.3 vCPU-hours."]}}